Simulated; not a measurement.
{"formula": "NaNbS6", "space_group": "Cc", "property": "quasiparticle band gap", "method": {"name": "G₀W₀ from r²SCAN, without phonons or spin–orbit coupling, but for the values that name the coupling", "program": "dft", "known_error": "In our tests on nine chalcogenides, nitrides and silicides of early transition metals, G₀W₀ from r²SCAN missed the measured gap by 0.15 eV on average, and was usually too wide."}, "notes": ["For the gap with spin–orbit coupling, each band edge is moved as the coupling moves it in r²SCAN.", "Excitons absorb light below this gap: by some tens of meV in a covalent semiconductor, by up to several tenths of an eV in an oxide, and by 1 to 4 eV where molecular ions or separate groups, such as NO₂⁻ or VO₄³⁻, hold them.", "The DFT code gives the quasiparticle levels, and our own scripts extrapolate them in plane waves and k-points and interpolate them onto a denser mesh of k-points.", "Coordinates of k are in the reciprocal axes of the conventional cell."], "values": {"band_gap_eV": 2.82, "gap_type": "indirect", "valence_top_at": "near k = (0.5, 0.06, 0)", "conduction_bottom_at": "near k = (0.24, 0, 0.22)", "least_direct_gap_eV": 2.89, "least_direct_gap_at": "near k = (0.44, 0.05, 0.08)", "numerical_error_eV": 0.06, "quasiparticle_weight_at_valence_top": 0.75, "quasiparticle_weight_at_conduction_bottom": 0.75, "gap_between_the_same_states_in_r²SCAN_eV": 1.87, "gap_between_the_same_states_with_bare_exchange_eV": 8.7, "band_gap_with_spin_orbit_eV": 2.82, "least_direct_gap_with_spin_orbit_eV": 2.88}, "structure": {"cell": {"a": 7.547, "b": 12.801, "c": 7.237, "beta": 97.36}, "sites": [["Na", "4a", 0, 0.1685, 0], ["Nb", "4a", 0.0086, 0.4862, 0.2526], ["S", "4a", 0.1035, 0.3618, 0.517], ["S", "4a", 0.1598, 0.3907, 0.0101], ["S", "4a", 0.2576, 0.0268, 0.4687], ["S", "4a", 0.3117, 0.1402, 0.2825], ["S", "4a", 0.3347, 0.4707, 0.1999], ["S", "4a", 0.401, 0.1943, 0.826]], "relaxed_in": "r²SCAN", "starting_structure": "a calculated one from the Materials Cloud three-dimensional crystals database, as copied in the data set Massive Atomic Diversity"}, "ground_state": {"method": "r²SCAN", "program": "dft", "energy_above_hull_meV_per_atom": 0, "band_gap_eV": 1.87, "magnetic_order": "none"}, "notes_on_the_results": {"notes": ["At their nearest, the two edges' k-points lie 0.28 Å⁻¹ apart.", "On 24 k-points, with the screening and the empty bands cut off at 100 eV, G₀W₀'s gap is an unconverged 2.86 eV. Extrapolating the mesh, from 8 and 24 points, changes that by −0.01 eV. Extrapolating the basis, by runs with harder PAW files and cutoffs of up to 260 eV on a coarser mesh, and by a remainder that is fitted to higher cutoffs in small cells, changes it by −0.03 eV. An edge lies between the mesh's points, where the correction is interpolated. The numerical error is about ±0.06 eV, mostly from the basis.", "Spin–orbit coupling changes r²SCAN's gap by under 0.02 eV."]}, "run_times": {"this_property": ["G₀W₀@r²SCAN quasiparticle energies with their ground state, 4 runs (16 atoms): from 21 s (2 k-points, 845 bands, 100 eV screening cutoff) to 87 s (2 k-points, 1,727 bands, 165 eV screening cutoff) on 4 vCPUs (Intel Xeon), summing to 3.5 min.", "G₀W₀@r²SCAN quasiparticle energies with their ground state, 2 runs (16 atoms): 51 s (24 k-points, 845 bands, 100 eV screening cutoff) and 1.9 min (2 k-points, 3,359 bands, 260 eV screening cutoff) on 16 vCPUs.", "r²SCAN single point with band energies, 2 runs (16 atoms, 30 k-points): 15 s (bands at 5 k-points) and 20 s (bands at 6 k-points) on 4 vCPUs (Intel Xeon).", "r²SCAN+SOC single point with band energies (16 atoms, 30 k-points, with a search for the band edges over many further k-points): 27 s on 16 vCPUs (Intel Xeon).", "Together these used 68 vCPU-minutes."]}}